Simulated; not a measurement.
{"title": "First ligand exchange, on amorphous SiO₂ with 4.1 OH per nm²: GaMe₃ binds at O–H and loses Me as CH₄", "sort": "first ligand exchange", "process": "Steps of this sort occur in a precursor's half-cycle of atomic layer deposition. These molecules and this surface are one of many combinations that were calculated for comparison, and need not be a working process.", "equation": "O–H* + GaMe₃ → O–GaMe₂* + CH₄", "notation": "A star marks what is bound to the surface. Me is methyl.", "surface": "amorphous SiO₂ with 4.1 OH per nm²", "molecules": ["GaMe₃, trimethylgallium (TMGa)", "CH₄, methane"], "series": [{"series": "on several surfaces: GaMe₃ binds at X–H and loses Me as CH₄", "what_changes": "the surface", "here": "amorphous SiO₂ with 4.1 OH per nm²"}, {"series": "on amorphous SiO₂ with 4.1 OH per nm²: MMe₃ binds at O–H and loses Me as CH₄", "what_changes": "the central atom M", "here": "Ga"}, {"series": "on amorphous SiO₂ with 4.1 OH per nm²: GaMe₃ loses one Me after another, the first as it arrives from the gas", "what_changes": "the number of ligands already lost", "here": 0}], "method": {"slab": "The slab was cut from a glass that the learned potential PET-MAD-S 1.6 quenched from the melt, and that r²SCAN+rVV10 relaxed to zero stress. Its lower part is held, and the cut bonds there are capped with H or OH. That potential chose which silanols to condense, and annealed the top, and r²SCAN+rVV10 then chose among several forms. This is one patch of 1.5 nm² of one glass, whose sites differ from each other and from other patches'. It has strained small rings, and hollows about 5 Å deep. For this record DFT relaxed all but the 34 held atoms of the slab's 101 (Si₂₉H₁₂O₆₀), in a periodic cell of 12.05 by 12.04 Å at 91° (1.45 nm²) that is 27.5 Å high. Any DFT that went into making the slab beforehand, as for its lattice constants, was done in our DFT code, another plane-wave PAW code.", "dft": "Plane-wave PAW DFT in VASP 6.6.1, with a cutoff of 500 eV, the Γ point alone, Gaussian smearing of 0.01 eV and a dipole correction. Each gas is one molecule in a box, at the same cutoff. The PAW datasets are VASP's C_GW_new, Ga_d, H_GW, O_GW_new and Si, whose projectors are applied in real space on slabs. Structures were converged on r²SCAN+rVV10's own forces, to 0.03 eV/Å unless a doubt says otherwise, by our optimiser, in which a learned potential only chooses the next point. Each energy is then a single point from a fresh start, with its total moment held at a whole number. Where a closed shell on a slab had orbitals that polarise easily, or a narrow gap, a start with opposed moments was tried too, and a triplet if that won, if the gap was narrow or, in r²SCAN+rVV10, if one atom had filled and empty levels close together. A molecule with a small gap was tried at other total moments. Other methods began from r²SCAN+rVV10's moments, and on a slab kept an open shell's total. The lowest state is given, and that search can miss a lower one. The values in HSE06-D3(BJ), rev-vdW-DF2 and RPBE are such single points on r²SCAN+rVV10's structures, and not those methods' own minima or saddles. RPBE has no dispersion term, so can put a state that dispersion binds, as it does a large adsorbed molecule, far too high. The values on a finer k-mesh are single points on the same structures. Short launches in RPBE start each run, seed its spins, and print the charges of r²SCAN+rVV10's orbitals, which they then hold still. Their energies and forces, of which VASP can warn, aren't used.", "search": "Paths were searched with the potential PET-MAD (PET-MAD-S 1.6, learned from r²SCAN without spin), with D3(BJ) added. From 24 choices of reacting atoms it relaxed 224 poses with the bonds half made, tried to climb from 32 of them to saddles, and drove the bonds from 20 other starts, and found 48 paths, repeats included. The choices were of these sorts: at an OH bonded to one Si, with that group's own hydrogen; at an OH bonded to one Si, with the proton of a neighbour, an OH bonded to one Si; at an OH bonded to one Si, with that group's own hydrogen, from a start that also touches an OH bonded to one Si. A second learned potential made 192 further searches for saddles and relaxed 200 poses of the adsorbed gas. 8 of the lowest paths were then tried in DFT. The record gives one that runs downhill from the gas if there is one, and otherwise the lowest, preferring those without side reactions. Each saddle has a negative curvature in DFT, and was followed down on both sides. A lower path, or another reaction altogether, may exist. Any barrier between the gas and the path's start wasn't searched for in DFT.", "clusters": "A value “on a cluster” is the slab's in HSE06-D3(BJ), plus the named method's less HSE06-D3(BJ)'s on C3H17GaO3Si2, which is cut from each structure around the reacting atoms, with H on its 5 cut bonds. A gas is its own cluster. Those runs are PySCF's, all-electron and scalar-relativistic (X2C), with density fitting and no counterpoise correction. The functionals are in x2c-TZVPPall with added diffuse functions, and the VV10 and rVV10 terms are evaluated on densities that were converged without them. CCSD(T) is on restricted Hartree–Fock orbitals in x2c-TZVPPall, with a frozen core, and without the empty natural orbitals that MP2 and HSE06 hardly fill. MP2 adds those orbitals and the step to x2c-QZVPPall with diffuse functions, without extrapolating. Whatever the cluster leaves out, such as most of a molecule's binding by dispersion, stays the hybrid's. As a test of the cut, the change from r²SCAN+rVV10 to HSE06-D3(BJ) in the barrier differs by 0.11 eV between cluster and slab, or 30% of that value. In six other cases, ωB97M-V's values on a cluster lay a mean 0.07 eV (6%) from its values on the whole slab in our DFT code, mostly binding more, and 0.19 eV (25%) for one adsorption.", "zero_point_terms": "They are harmonic, from the vibrations of 18 atoms at and around the reacting bonds, with all the others held. Each is for r²SCAN+rVV10's own states, and needn't suit a method whose value is between others. DFT's are from central differences of 0.03 Å, which soften the turning of an X–H, so that a free H₂'s or HF's reads up to about 200i cm⁻¹. "}, "known_errors": ["This sort of step missed our check against measurements. Against 4 measured apparent activation energies, of silanes with silica's OH and of water with Al–CH₃, with zero-point terms added, r²SCAN+rVV10 was off by 0.27 eV on average (31% of their mean size), and too low in 2. On the same structures the error was 0.26 eV (30%) in HSE06-D3(BJ), 0.28 eV (33%) in rev-vdW-DF2, 0.48 eV (56%) in RPBE. Of 5 differences over 0.3 eV between those cases, r²SCAN+rVV10 had the right sign in 3, and was off by 0.45 eV (55%) on average. One reference was measured in supercritical CO₂, and one is our slope through two measured rates. No barrier of a metal precursor, or on a nitride, was checked. As a rough test of energies, one molecule's ligand exchanges in r²SCAN+rVV10 released this share of a whole cycle's measured heat, which includes the film's condensation: 72% for Al₂O₃. These checks, and any counts of repeated searches, are from calculations in our DFT code, another code. On our DFT code's structures for 81 cases, VASP's barriers and energies differed from that code's by a mean 0.016 eV in r²SCAN+rVV10 (1.4% of their mean size), by 0.009 eV or less in HSE06-D3(BJ) and RPBE (under 1%), and by 0.031 eV in rev-vdW-DF2 (3%). In the 38 quickest of 64 cases that were repeated whole, r²SCAN+rVV10's values differed by a median 0.013 eV (1%). But three of those searches ended with another path or site, and had values up to fourfold, or 1.5 eV, apart.", "In 97 random steps of this kind, searched with one potential, a second search with twice the tries found a path more than 0.1 eV lower, or one with no barrier, in 16, where barriers averaged 0.9 eV. Three slower ones hadn't ended, and neither search can find a mechanism that wasn't among its routes.", "In our DFT code, a finer k-mesh moved barriers and reaction energies by under 0.01 eV on average (under 1%), and by 0.17 eV at most.", "Energies are electronic ones, extrapolated to no smearing, with no zero-point, thermal or entropy terms and no spin–orbit coupling. They hold for this slab and coverage, and the slab's size wasn't varied for this case."], "reacting_bonds": {"site_and_mechanism": "at an OH bonded to one Si, with that group's own hydrogen, from a start that also touches an OH bonded to one Si", "bonds_to_form": ["H97–C103", "Ga102–O96"], "bonds_to_break": ["O96–H97", "Ga102–C103"], "pairs_that_the_search_drew_together": ["Ga102–O94"]}, "outcome": "Two saddles were found on the path.", "values": [{"quantity": "barrier", "definition": "The energy of saddle 1 less that of the adsorbed complex. It's the path's largest rise from a minimum to a later saddle. The path itself starts 0.10 eV above the latter, and no barrier between those two was calculated.", "eV": {"r²SCAN+rVV10": 0.36, "CCSD(T) on a cluster": 0.52, "HSE06-D3(BJ)": 0.37, "rev-vdW-DF2": 0.28, "RPBE": 0.54, "ωB97M-V on a cluster": 0.47, "r²SCAN+rVV10 on a finer k-mesh": 0.36}, "agreement": "The slab's 3 methods with dispersion span 0.09 eV, or 25% of r²SCAN+rVV10's value.", "zero_point_term_to_add_eV": {"r²SCAN+rVV10": -0.11}}, {"quantity": "saddle's energy from the gas", "definition": "The energy of saddle 1 less that of the reactants apart. It's negative where the saddle lies below the gas's level.", "eV": {"r²SCAN+rVV10": -0.45, "CCSD(T) on a cluster": -0.27, "HSE06-D3(BJ)": -0.38, "rev-vdW-DF2": -0.38, "RPBE": 0.6, "ωB97M-V on a cluster": -0.3, "r²SCAN+rVV10 on a finer k-mesh": -0.45}, "agreement": "The slab's 3 methods with dispersion agree on the sign, and span 0.07 eV, or 16% of r²SCAN+rVV10's value. RPBE, without dispersion, has the opposite sign to r²SCAN+rVV10.", "zero_point_term_to_add_eV": {"r²SCAN+rVV10": -0.05}}, {"quantity": "reverse barrier", "definition": "The energy of saddle 1 less that of the path's end. It's the largest such rise on the way back from the path's end.", "eV": {"r²SCAN+rVV10": 1.35, "CCSD(T) on a cluster": 1.52, "HSE06-D3(BJ)": 1.33, "rev-vdW-DF2": 1.32, "RPBE": 1.74, "ωB97M-V on a cluster": 1.48, "r²SCAN+rVV10 on a finer k-mesh": 1.35}, "agreement": "The slab's 3 methods with dispersion span 0.03 eV, or 2% of r²SCAN+rVV10's value.", "zero_point_term_to_add_eV": {"r²SCAN+rVV10": -0.11}}, {"quantity": "largest rise", "definition": "Each method's own largest rise from one state to a later one, between the reactants and the products, among the states that it calculated. In r²SCAN+rVV10 it's from the adsorbed complex to saddle 1.", "eV": {"r²SCAN+rVV10": 0.36, "CCSD(T) on a cluster": 0.52, "HSE06-D3(BJ)": 0.37, "rev-vdW-DF2": 0.28, "RPBE": 0.6, "ωB97M-V on a cluster": 0.47, "r²SCAN+rVV10 on a finer k-mesh": 0.36}, "agreement": "The slab's 3 methods with dispersion span 0.09 eV, or 25% of r²SCAN+rVV10's value.", "zero_point_term_to_add_eV": {"r²SCAN+rVV10": -0.11}}, {"quantity": "adsorption energy", "definition": "The energy of the adsorbed complex less that of the reactants apart. It's negative where the gas binds, before it reacts. Only places near the reacting sites were searched.", "eV": {"r²SCAN+rVV10": -0.81, "CCSD(T) on a cluster": -0.79, "HSE06-D3(BJ)": -0.75, "rev-vdW-DF2": -0.65, "RPBE": 0.06, "ωB97M-V on a cluster": -0.78, "r²SCAN+rVV10 on a finer k-mesh": -0.81}, "agreement": "The slab's 3 methods with dispersion agree on the sign, and span 0.16 eV, or 20% of r²SCAN+rVV10's value. RPBE, without dispersion, has the opposite sign to r²SCAN+rVV10.", "zero_point_term_to_add_eV": {"r²SCAN+rVV10": 0.06}}, {"quantity": "reaction energy", "definition": "The energy of the products apart less that of the reactants apart. It's negative where the step releases energy. The surface after was relaxed from this path's end, and may not be in its lowest form.", "eV": {"r²SCAN+rVV10": -1.68, "CCSD(T) on a cluster": -1.7, "HSE06-D3(BJ)": -1.63, "rev-vdW-DF2": -1.62, "RPBE": -1.25, "ωB97M-V on a cluster": -1.68, "r²SCAN+rVV10 on a finer k-mesh": -1.68}, "agreement": "The slab's 3 methods with dispersion agree on the sign, and span 0.06 eV, or 4% of r²SCAN+rVV10's value. RPBE, without dispersion, has the same sign as r²SCAN+rVV10.", "zero_point_term_to_add_eV": {"r²SCAN+rVV10": 0.01}}, {"quantity": "reaction energy to the lowest product found", "definition": "The same equation's energy, to the lowest product of a separate search over sites and conformers, which a learned potential proposed and DFT relaxed. No path to that product was calculated. This case's series take this value. Its route or site, before it relaxed: at an OH bonded to one Si, with that group's own hydrogen, from a start that also touches an OH bonded to one Si. In it O94 is bonded to Si72 and Ga102; O96 is bonded to H97 and Si72; Ga102 is bonded to O94, C111, C107 and O90. It's the lower of the two in r²SCAN+rVV10, but in RPBE the product of the plain reaction energy lies lower.", "eV": {"r²SCAN+rVV10": -1.82, "HSE06-D3(BJ)": -1.76, "rev-vdW-DF2": -1.69, "RPBE": -1.1, "r²SCAN+rVV10 on a finer k-mesh": -1.82}, "agreement": "The slab's 3 methods with dispersion agree on the sign, and span 0.13 eV, or 7% of r²SCAN+rVV10's value. RPBE, without dispersion, has the same sign as r²SCAN+rVV10."}, {"quantity": "reaction energy before anything leaves", "definition": "The energy of the path's end less that of the reactants apart.", "eV": {"r²SCAN+rVV10": -1.8, "CCSD(T) on a cluster": -1.79, "HSE06-D3(BJ)": -1.71, "rev-vdW-DF2": -1.7, "RPBE": -1.13, "ωB97M-V on a cluster": -1.78, "r²SCAN+rVV10 on a finer k-mesh": -1.8}, "agreement": "The slab's 3 methods with dispersion agree on the sign, and span 0.10 eV, or 6% of r²SCAN+rVV10's value. RPBE, without dispersion, has the same sign as r²SCAN+rVV10.", "zero_point_term_to_add_eV": {"r²SCAN+rVV10": 0.05}}, {"quantity": "desorption energy of what leaves", "definition": "The energy of the products apart less that of the path's end. It includes the surface's relaxation afterwards, and no barrier to it was searched for.", "eV": {"r²SCAN+rVV10": 0.11, "CCSD(T) on a cluster": 0.09, "HSE06-D3(BJ)": 0.08, "rev-vdW-DF2": 0.07, "RPBE": -0.12, "ωB97M-V on a cluster": 0.1, "r²SCAN+rVV10 on a finer k-mesh": 0.11}, "agreement": "The slab's 3 methods with dispersion agree on the sign, and span 0.04 eV, or 36% of r²SCAN+rVV10's value. RPBE, without dispersion, has the opposite sign to r²SCAN+rVV10.", "zero_point_term_to_add_eV": {"r²SCAN+rVV10": -0.04}}], "rate_constants": {"about": "log₁₀ of rates in s⁻¹ over one saddle at one site, by harmonic transition-state theory. Each takes its method's energies, and r²SCAN+rVV10's quantum vibrations of the atoms that the zero-point terms cover, with those under 50 cm⁻¹ raised to that. The spread is that of the methods with dispersion. It isn't the whole error, since tunnelling, other paths, anharmonic motion and the other atoms' entropy are left out. None is given where a barrier is too low for the theory, or from a molecule that the method binds by under 3kT. They haven't been checked against measurements, and aren't rates of growth or etching.", "tables": [{"of": "From the gas over saddle 1. It's for a free site and an ideal gas at 1 Torr, and holds while adsorbed molecules mostly desorb again. None is given where they would mostly fill the site.", "rates": [{"celsius": 100, "log10_per_second": {"r²SCAN+rVV10": null, "CCSD(T) on a cluster": 4.2, "HSE06-D3(BJ)": null, "rev-vdW-DF2": null, "RPBE": -7.5, "ωB97M-V on a cluster": 4.7}}, {"celsius": 200, "log10_per_second": {"r²SCAN+rVV10": null, "CCSD(T) on a cluster": 3.4, "HSE06-D3(BJ)": 4.5, "rev-vdW-DF2": 4.5, "RPBE": -5.9, "ωB97M-V on a cluster": 3.7}}, {"celsius": 300, "log10_per_second": {"r²SCAN+rVV10": 4.4, "CCSD(T) on a cluster": 2.8, "HSE06-D3(BJ)": 3.8, "rev-vdW-DF2": 3.8, "RPBE": -4.8, "ωB97M-V on a cluster": 3.1}, "spread_in_decades": 1.6}, {"celsius": 400, "log10_per_second": {"r²SCAN+rVV10": 3.8, "CCSD(T) on a cluster": 2.5, "HSE06-D3(BJ)": 3.3, "rev-vdW-DF2": 3.3, "RPBE": -4.1, "ωB97M-V on a cluster": 2.7}, "spread_in_decades": 1.3}]}, {"of": "From the adsorbed complex over saddle 1. The molecule can desorb instead, so this doesn't rank gases by how readily they react.", "rates": [{"celsius": 100, "log10_per_second": {"r²SCAN+rVV10": 9.2, "CCSD(T) on a cluster": 7.1, "HSE06-D3(BJ)": 9.1, "rev-vdW-DF2": 10.4, "RPBE": null, "ωB97M-V on a cluster": 7.7}, "spread_in_decades": 3.3}, {"celsius": 200, "log10_per_second": {"r²SCAN+rVV10": 10.0, "CCSD(T) on a cluster": 8.3, "HSE06-D3(BJ)": 9.9, "rev-vdW-DF2": 10.9, "RPBE": null, "ωB97M-V on a cluster": 8.8}, "spread_in_decades": 2.6}, {"celsius": 300, "log10_per_second": {"r²SCAN+rVV10": 10.4, "CCSD(T) on a cluster": 9.0, "HSE06-D3(BJ)": 10.4, "rev-vdW-DF2": 11.2, "RPBE": null, "ωB97M-V on a cluster": 9.5}, "spread_in_decades": 2.2}, {"celsius": 400, "log10_per_second": {"r²SCAN+rVV10": 10.8, "CCSD(T) on a cluster": 9.6, "HSE06-D3(BJ)": 10.7, "rev-vdW-DF2": 11.4, "RPBE": null, "ωB97M-V on a cluster": 9.9}, "spread_in_decades": 1.8}]}]}, "notes": ["HSE06-D3(BJ)'s exact exchange is on VASP's coarser grid (PRECFOCK = Fast). "], "states": {"about": "All of these are r²SCAN+rVV10's, unless a key names another method. An atom's number is its place in the cell, and a bonded neighbour is any atom within about 1.3 times the sum of the covalent radii, which at a saddle can be a mere contact. Energies count from the surface before the step, with any arriving gas far away. An imaginary wavenumber is from DFT's curvature along a direction that the optimiser's model gave, so its size is roughly a lower limit. Stiff vibrations are the harmonic ones above 1300 cm⁻¹, of the atoms around the reacting bonds alone. A slab's gap and edges are those of the whole thin slab at its k-points, surface states and underside included, so they aren't the material's own. Where a molecule has no bound empty level, its LUMO is a state of its box. The dipole is the whole cell's, and is positive where its positive end is on top. Bader's charges are from VASP's smooth valence density, in basins that critic2 found, and in tests lay up to 0.23 e from those of our DFT code (about 6% of Si's, and 10% of H's). ", "in_order": [{"state": "the surface before the step", "is": "a minimum", "lengths_Å": {"O96–H97": 0.97}, "stiff_vibrations_per_cm": [3603, 3622], "bonded_neighbours_Å": {"O94": "H95 0.97, Si72 1.60", "O96": "H97 0.97, Si72 1.63", "H97": "O96 0.97"}, "bader_charges_e": {"O94": -1.5, "O96": -1.48, "H97": 0.69}, "gap_eV": {"r²SCAN+rVV10": 6.2, "HSE06-D3(BJ)": 7.32}, "band_edges_from_the_vacuum_eV": {"r²SCAN+rVV10": {"highest_filled": -8.14, "lowest_empty": -1.94}, "HSE06-D3(BJ)": {"highest_filled": -9.1, "lowest_empty": -1.78}}, "dipole_e_Å": -0.5}, {"state": "the arriving gas", "is": "a molecule of GaC₃H₉", "lengths_Å": {"Ga102–C103": 1.96}, "bonded_neighbours_Å": {"Ga102": "C103 1.96, C111 1.96, C107 1.96", "C103": "H106 1.09, H104 1.09, H105 1.10, Ga102 1.96"}, "bader_charges_e": {"Ga102": 1.25, "C103": -0.35}, "homo_lumo_gap_eV": {"r²SCAN+rVV10": 5.4, "HSE06-D3(BJ)": 6.14}}, {"state": "the adsorbed complex", "is": "a minimum off the path, the lowest that was found with the gas whole, which may lie at another site", "energy_eV": -0.81, "lengths_Å": {"Ga102–C103": 2.0, "Ga102–O98": 2.22, "Ga102–Si74": 3.41}, "bonded_neighbours_Å": {"Si74": "O77 1.61, O98 1.62, O78 1.63, O63 1.64", "O98": "H99 1.00, Si74 1.62, Ga102 2.22", "Ga102": "C111 1.96, C107 1.97, C103 2.00, O98 2.22", "C103": "H105 1.09, H104 1.10, H106 1.10, Ga102 2.00"}, "bader_charges_e": {"Si74": 3.24, "O98": -1.51, "Ga102": 1.33, "C103": -0.38, "sum over the atoms from the gas": -0.02}, "gap_eV": {"r²SCAN+rVV10": 4.13, "HSE06-D3(BJ)": 4.92}, "dipole_e_Å": -0.7, "other_bonds_since_the_reactants": "O98–Ga102 formed"}, {"state": "the path's start", "is": "a minimum", "energy_eV": -0.72, "lengths_Å": {"H97–C103": 1.93, "Ga102–O96": 3.25, "O96–H97": 0.99, "Ga102–C103": 2.01, "Ga102–O94": 2.28}}, {"state": "saddle 1", "is": "a saddle", "energy_eV": -0.45, "lengths_Å": {"H97–C103": 1.41, "Ga102–O96": 3.04, "O96–H97": 1.24, "Ga102–C103": 2.15, "Ga102–O94": 2.11}, "angles_deg": {"O96–H97–C103": 166, "Ga102–C103–H97": 72, "H97–O96–Ga102": 36, "C103–Ga102–O96": 58}, "imaginary_wavenumber_per_cm": 995, "bonded_neighbours_Å": {"O94": "H95 0.99, Si72 1.66, Ga102 2.11", "O96": "H97 1.24, Si72 1.60", "H97": "O96 1.24", "Ga102": "C111 1.95, C107 1.95, C103 2.15, O94 2.11", "C103": "H105 1.09, H106 1.10, H104 1.10, Ga102 2.15"}, "bader_charges_e": {"O94": -1.51, "O96": -1.48, "H97": 0.47, "Ga102": 1.37, "C103": -0.53}, "gap_eV": {"r²SCAN+rVV10": 5.09, "HSE06-D3(BJ)": 5.87}, "dipole_e_Å": -0.36}, {"state": "intermediate 1", "is": "a minimum", "energy_eV": -1.21, "lengths_Å": {"H97–C103": 1.1, "Ga102–O96": 3.48, "O96–H97": 2.41, "Ga102–C103": 2.88, "Ga102–O94": 2.0}, "bonded_neighbours_Å": {"O94": "H95 0.99, Si72 1.71, Ga102 2.00", "O96": "Si72 1.55", "H97": "C103 1.10", "Ga102": "C107 1.92, C111 1.92, O94 2.00", "C103": "H105 1.09, H106 1.09, H104 1.09, H97 1.10"}, "bader_charges_e": {"O94": -1.48, "O96": -1.54, "H97": 0.03, "Ga102": 1.36, "C103": 0.01}, "gap_eV": {"r²SCAN+rVV10": 5.46, "HSE06-D3(BJ)": 6.55}, "dipole_e_Å": -0.3}, {"state": "saddle 2", "is": "a saddle", "energy_eV": -1.18, "lengths_Å": {"H97–C103": 1.09, "Ga102–O96": 3.03, "O96–H97": 2.48, "Ga102–C103": 3.1, "Ga102–O94": 1.99}, "angles_deg": {"O96–H97–C103": 155, "Ga102–C103–H97": 55, "H97–O96–Ga102": 56, "C103–Ga102–O96": 70}, "bonded_neighbours_Å": {"O94": "H95 0.99, Si72 1.69, Ga102 1.99", "O96": "Si72 1.56", "H97": "C103 1.09", "Ga102": "C111 1.93, C107 1.93, O94 1.99", "C103": "H105 1.09, H106 1.09, H104 1.09, H97 1.09"}, "bader_charges_e": {"O94": -1.49, "O96": -1.54, "H97": -0.02, "Ga102": 1.38, "C103": 0.07}, "gap_eV": {"r²SCAN+rVV10": 5.53, "HSE06-D3(BJ)": 6.58}, "dipole_e_Å": -0.29}, {"state": "the path's end", "is": "a minimum", "energy_eV": -1.8, "lengths_Å": {"H97–C103": 1.09, "Ga102–O96": 1.98, "O96–H97": 2.88, "Ga102–C103": 3.4, "Ga102–O94": 2.21}, "bonded_neighbours_Å": {"O94": "H95 0.98, Si72 1.65, Ga102 2.21", "O96": "Si72 1.60, Ga102 1.98", "H97": "C103 1.09", "Ga102": "C107 1.94, C111 1.94, O96 1.98, O94 2.21", "C103": "H106 1.09, H105 1.09, H97 1.09, H104 1.09"}, "bader_charges_e": {"O94": -1.51, "O96": -1.5, "H97": 0.0, "Ga102": 1.43, "C103": 0.03}, "gap_eV": {"r²SCAN+rVV10": 5.31, "HSE06-D3(BJ)": 6.11}, "dipole_e_Å": -0.29}, {"state": "the surface after the step", "is": "a minimum", "lengths_Å": {"Ga102–O96": 1.98, "Ga102–O94": 2.18}, "bonded_neighbours_Å": {"O94": "H95 0.98, Si72 1.65, Ga102 2.18", "O96": "Si72 1.60, Ga102 1.98", "Ga102": "C107 1.94, C111 1.94, O96 1.98, O94 2.18"}, "bader_charges_e": {"O94": -1.51, "O96": -1.5, "Ga102": 1.44}, "gap_eV": {"r²SCAN+rVV10": 5.28, "HSE06-D3(BJ)": 6.08}, "band_edges_from_the_vacuum_eV": {"r²SCAN+rVV10": {"highest_filled": -7.02, "lowest_empty": -1.74}, "HSE06-D3(BJ)": {"highest_filled": -7.63, "lowest_empty": -1.55}}, "dipole_e_Å": -0.34}, {"state": "the leaving gas", "is": "a molecule of CH₄", "lengths_Å": {"H97–C103": 1.09}, "bonded_neighbours_Å": {"H97": "C103 1.09", "C103": "H106 1.09, H104 1.09, H97 1.09, H105 1.09"}, "bader_charges_e": {"H97": 0.01, "C103": 0.01}, "homo_lumo_gap_eV": {"r²SCAN+rVV10": 9.67, "HSE06-D3(BJ)": 10.15}}]}, "structures": {"about": "Positions in Å of the reacting groups and the atoms that hold them, with the vacuum along +z. The slab is periodic in its plane, so two bonded atoms may be printed a cell apart. The minima and saddles are r²SCAN+rVV10's.", "the path's start": "Si72 8.24 6.60 14.73; O94 7.16 7.64 15.37; H95 7.12 8.60 15.15; O96 8.23 5.34 15.77; H97 7.71 5.54 16.58; Ga102 5.52 6.83 16.74; C103 6.66 5.96 18.15; H104 6.01 6.01 19.03; H105 7.56 6.53 18.43; H106 6.92 4.90 18.06; C107 4.72 5.70 15.34; H108 4.39 6.29 14.49; H109 3.84 5.17 15.73; H110 5.42 4.93 14.98; C111 4.79 8.53 17.40; H112 4.44 8.38 18.42; H113 5.56 9.30 17.43; H114 3.96 8.91 16.81", "saddle 1": "Si72 8.26 6.51 14.72; O94 7.14 7.58 15.31; H95 7.11 8.55 15.10; O96 8.21 5.32 15.78; H97 7.42 5.57 16.71; Ga102 5.59 6.72 16.47; C103 6.76 5.68 17.95; H104 5.77 5.50 18.37; H105 7.26 6.43 18.57; H106 7.26 4.71 18.10; C107 4.80 5.52 15.15; H108 4.37 6.09 14.32; H109 4.00 4.93 15.60; H110 5.54 4.82 14.74; C111 4.93 8.27 17.44; H112 4.28 7.95 18.26; H113 5.75 8.85 17.86; H114 4.34 8.93 16.79", "saddle 2": "Si72 8.28 6.42 14.71; O94 7.13 7.55 15.22; H95 7.15 8.53 15.04; O96 8.21 5.26 15.75; H97 6.80 5.09 17.78; Ga102 5.56 6.69 16.10; C103 6.00 4.67 18.40; H104 5.08 4.54 17.83; H105 5.81 5.32 19.26; H106 6.34 3.69 18.74; C107 4.89 5.36 14.88; H108 4.62 5.85 13.94; H109 4.01 4.88 15.29; H110 5.66 4.62 14.68; C111 5.20 7.90 17.55; H112 4.38 7.54 18.17; H113 6.09 8.02 18.16; H114 4.93 8.87 17.13", "the path's end": "Si72 8.25 6.53 14.70; O94 7.13 7.59 15.32; H95 7.10 8.56 15.14; O96 8.16 5.40 15.83; H97 9.03 4.49 18.43; Ga102 7.05 6.37 17.16; C103 8.40 3.92 19.10; H104 7.36 3.97 18.78; H105 8.50 4.32 20.11; H106 8.71 2.87 19.08; C107 5.28 5.58 17.13; H108 4.74 5.96 16.26; H109 4.71 5.81 18.02; H110 5.36 4.49 17.03; C111 8.18 7.43 18.33; H112 8.20 7.02 19.34; H113 9.20 7.47 17.94; H114 7.79 8.45 18.39"}, "run_times": ["search for the step's paths with the learned potential PET-MAD and D3(BJ) (114 atoms): 5,040 s on 16 vCPUs (AMD EPYC).", "first guesses at the step's saddles with the learned potential PET-MAD and D3(BJ) (114 atoms): 464 s on 16 vCPUs (AMD EPYC).", "searches for saddles and their ends with a learned potential, and not DFT, 3 runs (114 atoms): 54 to 249 s each on one shared H100.", "relaxations with a learned potential, and not DFT, 2 runs (109 to 114 atoms): 39 to 40 s each on one shared H100.", "checks of the proposed structures with the learned potential PET-MAD and D3(BJ), 2 runs (114 atoms): 89 to 331 s each on 8 vCPUs (AMD EPYC).", "search for the lowest product with the learned potential PET-MAD and D3(BJ) (114 atoms): 577 s on 16 vCPUs (Intel Xeon).", "single points of a molecule or a capped cluster in HSE06-D3(BJ), ωB97M-V, r²SCAN+rVV10, in a triple-zeta basis, in PySCF, 9 runs (5 to 26 atoms): 9 to 293 s each on 8 vCPUs (AMD EPYC, Intel Xeon).", "CCSD(T) of a molecule or a capped cluster in a triple-zeta basis, with MP2 in a quadruple-zeta one, in PySCF, 3 runs (5 to 13 atoms): 10 to 99 s each on 8 vCPUs (AMD EPYC, Intel Xeon).", "CCSD(T) of a molecule or a capped cluster in a triple-zeta basis, with MP2 in a quadruple-zeta one, in PySCF, 6 runs (21 to 26 atoms): 726 to 2,490 s each on 16 vCPUs (AMD EPYC)."]}